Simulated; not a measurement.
{"formula": "TlFeBr4", "space_group": "I4_1/amd", "property": "relaxed structure and formation energy", "method": {"name": "r²SCAN+U+rVV10 (U = 2.5 eV on Fe)", "program": "our DFT code", "known_error": "On oxides and halides with a U in our tests, it missed measured formation enthalpies by 0.03 eV per atom and volumes by 2% on average. Its competing phases and elements may have used any of our builds. Put on one zero, their energies agreed within 0.13 meV per atom in nine of ten, but about one magnetic run in fifty ended in another state."}, "notes": ["A learned potential took the relaxation's first steps, and DFT finished it. No distortion of lower symmetry was looked for, except any that an order of spins or orbitals brings, so the crystal may be unstable against one.", "The values with spin–orbit coupling rest on a further run, with no atom moved and the spins started along c. All the others leave it out. In our tests on six compounds, our DFT code and VASP differed by 0.01 eV per atom on average in the coupling's effect on the formation energy.", "The hull is built from a list of measured and predicted phases of these elements, in the same method. Most of those were relaxed by a learned potential and then loosely by DFT, which in a few left the potential's cell as it was.", "The energies of the metals with a U, and of O₂, F₂ and Cl₂, each have a shift that is fitted to measured formation enthalpies.", "The formation energy is relative to hcp Tl, Fe's fitted energy and solid Br₂.", "Its gap is called direct or indirect in the zone of the magnetic cell, which is twice as large as the crystal's primitive cell and folds its bands.", "In our tests on five chlorides and bromides, the gap in r²SCAN with a U was up to 1.5 eV too narrow.", "r²SCAN+U+rVV10 can choose the wrong magnetic order, or give one to a crystal that really has none."], "structure": {"origin_choice": 2, "cell": {"a": 10.216, "c": 8.452}, "sites": [["Tl", "4a", 0, 0.75, 0.125], ["Fe", "4b", 0, 0.25, 0.375], ["Br", "16h", 0, 0.0661, 0.2078]], "relaxed_in": "r²SCAN+U+rVV10 (U = 2.5 eV on Fe)", "before_relaxation": {"source": "a calculated one from the Alexandria database", "space_group": "I4_1/amd", "origin_choice": 2, "cell": {"a": 10.635, "c": 8.527}, "sites": [["Tl", "4a", 0, 0.75, 0.125], ["Fe", "4b", 0, 0.25, 0.375], ["Br", "16h", 0, 0.0728, 0.2087]]}}, "values": {"formation_energy_eV_per_atom": -0.735, "energy_above_hull_meV_per_atom": 44, "band_gap_eV": 2.06, "gap_is_direct": false, "least_direct_gap_eV": 2.15, "density_g_per_cm3": 4.37, "volume_Å3_per_atom": 36.76, "magnetic_order": "antiferromagnetic", "kind_of_order_is_decided_in_this_method": true, "net_moment_μB_per_formula_unit": 0.0, "formation_energy_with_spin_orbit_eV_per_atom": -0.703, "band_gap_with_spin_orbit_eV": 2.0, "dimensions_of_bonding": 3, "is_polar": false, "nearest_neighbours_Å": {"Fe–Br": 2.35, "Tl–Br": 3.3}, "neighbours": {"Tl": "8 Br (4 at 3.30 and 4 at 3.38 Å) [distorted TlBr₈ triangular dodecahedron]", "Fe": "4 Br at 2.35 Å [FeBr₄ tetrahedron]", "Br": "1 Fe at 2.35 Å and 2 Tl at 3.30 and 3.38 Å"}, "lowest_mixture_of_other_formulas": [{"formula": "TlFeBr3", "space_group": "Pnma", "share_of_atoms": 0.417, "formation_energy_eV_per_atom": -0.907, "structure_is_from": "the Materials Project"}, {"formula": "TlBr3", "space_group": "C2/m", "share_of_atoms": 0.333, "formation_energy_eV_per_atom": -0.577, "structure_is_by_analogy": true}, {"formula": "FeBr2", "space_group": "P-3m1", "share_of_atoms": 0.25, "formation_energy_eV_per_atom": -0.838, "structure_is_from": "the Materials Project"}], "energy_above_that_mixture_meV_per_atom": 44}, "measured": ["Measured on TlFeBr4 (Pnna): volume 33.91 Å³/atom (diffraction)."], "notes_on_the_results": {"notes": ["Through its 8 Br, Tl shares edges with 4 Tl and 2 Fe, and corners with 4 Fe. Through its 4 Br, Fe shares edges with 2 Tl, and corners with 4 Tl.", "Another structure of this formula, a measured one (COD 8103981) in space group Pnna, lies 37 meV per atom below the crystal. That structure has a formation energy of −0.772 eV per atom and 33.0 Å³ per atom, and is listed with 24 atoms in its primitive cell. On its own mesh of k-points, that structure's gap is 2.0 eV in r²SCAN+U+rVV10 (a full calculation may find another magnetic order, and a gap that differs by about 1 eV).", "Occupations of the d shells' natural orbitals, out of 1 for each spin, with U = 2.5 eV on Fe: Fe, majority 1.00 × 5 and minority 0.27 × 2, 0.26, 0.13, 0.12."]}, "run_times": {"relaxation_and_ground_state": ["The learned potential PET-OMat, first guess at the structure, which DFT may not use (12 atoms): 12 s on 4 vCPUs (AMD EPYC).", "Our DFT code, r²SCAN+U+rVV10 single point, 7 runs (spin-polarised): from 15 s (12 atoms, 3×3×3 k-mesh, light settings) to 33 s (24 atoms, 8 k-points, light settings) on 4 vCPUs (Intel Xeon), summing to 2.2 min.", "Our DFT code, r²SCAN+U+rVV10 single point, 2 runs (24 atoms, 12 k-points, spin-polarised, light settings): 12 to 14 s each on 16 vCPUs (Intel Xeon).", "Our DFT code, r²SCAN+U+rVV10 relaxation, 4 runs (spin-polarised): from 17 s (12 atoms, 3×3×3 k-mesh, 6 steps) to 37 s (24 atoms, 64 k-points, 4 steps) on 16 vCPUs, summing to 1.8 min.", "Our DFT code, r²SCAN+U+rVV10 single point (12 atoms, 3×3×3 k-mesh, light settings): 26 s on 4 vCPUs (Intel Xeon).", "Our DFT code, r²SCAN+U+rVV10 single point with band energies, 3 runs (24 atoms, spin-polarised): from 22 s (9 k-points, bands at 11 k-points) to 33 s (64 k-points, bands at 41 k-points) on 16 vCPUs, summing to 87 s.", "Our DFT code, r²SCAN+U+rVV10+SOC single point with band energies (24 atoms, 9 k-points, bands at 11 k-points): 65 s on 16 vCPUs (Intel Xeon).", "Together these used 87 vCPU-minutes."]}}